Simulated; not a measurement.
{"formula": "GaCr4Se8", "space_group": "F-43m", "property": "lattice thermal conductivity", "of": {"temperature_K": 600}, "method": {"name": "the phonons' Boltzmann equation with three-phonon, four-phonon and isotope scattering but none by electrons or spins, and wave-like tunnelling between branches, on forces from r²SCAN", "program": "The DFT code, phono3py 4.13 and FourPhonon 1.3, with our own scripts for the force constants", "known_error": "In our test on six metals, against the lattice's part in published calculations that have the electrons' scattering, three came within 15% and three were about 2 to 4 times too high, and four carbides and nitrides that we checked for their high values were 4 to 9 times too high."}, "notes": ["The crystal is taken as perfectly ordered, and any mixing of its elements on one kind of site, as in a solid solution, would usually lower the conductivity, and greatly if their masses differ widely.", "The conductivity is a mean over directions, for the perfect lattice as it is at 0 K, whether or not that survives to this temperature.", "The force constants were fitted to the forces in 60 randomly displaced supercells, without the long-range forces of Born charges, which need a gap.", "The forces are those of the ferromagnetic state that was calculated, at 0 K. Heat that the spins carry is left out, and so is their scattering of phonons. That scattering would lower the lattice's part, above all where the spins are disordered.", "In r²SCAN the crystal has no gap, or one of under 0.1 eV. Heat that electrons carry, which is most of a good metal's, is left out, and so is their scattering of phonons. In our test, InAs, InSb and black phosphorus, whose calculated gaps are under 0.1 eV, came within 13% of their measured conductivities. Cu, TiC and θ-TaN came within 15% of the lattice's part in published calculations that have that scattering, but W was 4 times as high. Al was about 2 to 3.5 times as high as published even without it. TiN, HfN, TaC and NbC, which were checked for their high values, were 4 to 9 times as high as published lattice parts.", "The strongest bonds set the cubic forces' share, which says little of a loosely held atom.", "The carriers' medians are weighted by the heat that each mode carries, and that of the free path needn't be the product of the other two. These medians follow whichever modes still carry the heat, so more scattering can raise them.", "Branches are counted from the lowest at each wavevector.", "The phonons' mesh has 729 wavevectors, and a listed mode's share of the heat is that of all its equivalent wavevectors together. The modes nearest Γ also stand for the longer waves that the mesh misses, so their shares, and those of the lowest frequencies, depend on the mesh.", "Tunnelling between branches is in the conductivity, and is left out of the shares of the heat and of the medians.", "An element's sites are numbered in the order in which the structure lists them.", "The heat capacity and the diffusivity too are the vibrations' alone.", "The supercells' electrons are smeared by 0.2 eV, which weakens any anomaly that comes from the Fermi surface.", "Wavevectors q are in the reciprocal axes of the conventional cell.", "The remaining notes are on the crystal's structure and ground state.", "Without a U, r²SCAN can turn an insulating sulfide or selenide with moments into a metal, as r²SCAN did GaV₄S₈ in our tests, though most such metals had no gap in HSE06 either.", "r²SCAN can give a metal moments that are too large, or that the real one lacks, and can choose the wrong order."], "caution": "Some of these results are doubtful; see the notes after them.", "structure": {"cell": {"a": 10.413}, "sites": [["Ga", "4a", 0, 0, 0], ["Cr", "16e", 0.3828, 0.3828, 0.3828], ["Se", "16e", 0.1344, 0.1344, 0.1344], ["Se", "16e", 0.6202, 0.6202, 0.6202]], "relaxed_in": "r²SCAN", "starting_structure": "a calculated one, made by putting other elements into a structure from the Materials Project or the Crystallography Open Database and relaxing it with the learned potential PET-OMat"}, "values": {"conductivity_W_per_m_K": 3.1, "isotopically_pure_conductivity_W_per_m_K": 3.1, "conductivity_in_100_nm_grains_W_per_m_K": 2.1, "frequency_below_which_heat_is_carried_in_100_nm_grains_cm-1": {"50%": 48, "90%": 109}, "percent_of_heat_by_the_lowest_three_branches_in_100_nm_grains": 78, "lattice_thermal_diffusivity_mm2_per_s": 1.7, "isochoric_heat_capacity_MJ_per_m3_K": 1.88, "heat_carriers": {"median_free_path_nm": 33, "median_speed_km_per_s": 2.1, "median_lifetime_ps": 15, "percent_of_heat_capacity_that_carries_half_the_heat": 0.86}, "frequency_below_which_heat_is_carried_cm-1": {"50%": 40, "90%": 87}, "percent_of_heat_by_frequency_cm-1": {"0 to 20": 14, "20 to 40": 34, "40 to 60": 31, "60 to 80": 8, "80 to 100": 5, "100 to 120": 3, "over 120": 5}, "percent_of_heat_by_branch": {"1": 25, "2": 31, "3": 29, "4": 3, "5": 2, "6": 1, "7 to 39": 9}, "modes_that_carry_the_most_heat": [{"branch": 3, "at": "q = (1/9, 1/9, 1/9)", "equivalent_wavevectors": 8, "frequency_cm-1": 26, "speed_km_per_s": 4.1, "lifetime_ps": 60, "percent_of_heat": 9.8}, {"branch": 3, "at": "q = (1/3, 1/9, 1/9)", "equivalent_wavevectors": 24, "frequency_cm-1": 46, "speed_km_per_s": 3.6, "lifetime_ps": 15, "percent_of_heat": 4.0}, {"branch": 1, "at": "q = (1/9, 1/9, 1/9)", "equivalent_wavevectors": 8, "frequency_cm-1": 13, "speed_km_per_s": 2.0, "lifetime_ps": 93, "percent_of_heat": 3.9}, {"branch": 2, "at": "q = (1/9, 1/9, 1/9)", "equivalent_wavevectors": 8, "frequency_cm-1": 13, "speed_km_per_s": 2.0, "lifetime_ps": 93, "percent_of_heat": 3.9}, {"branch": 2, "at": "q = (1/3, 1/9, 1/9)", "equivalent_wavevectors": 24, "frequency_cm-1": 26, "speed_km_per_s": 2.1, "lifetime_ps": 37, "percent_of_heat": 3.4}, {"branch": 3, "at": "q = (2/9, 0, 0)", "equivalent_wavevectors": 6, "frequency_cm-1": 28, "speed_km_per_s": 3.8, "lifetime_ps": 32, "percent_of_heat": 3.2}, {"branch": 2, "at": "q = (2/9, 2/9, 0)", "equivalent_wavevectors": 12, "frequency_cm-1": 23, "speed_km_per_s": 2.3, "lifetime_ps": 53, "percent_of_heat": 3.1}, {"branch": 1, "at": "q = (1/3, 1/9, 1/9)", "equivalent_wavevectors": 24, "frequency_cm-1": 26, "speed_km_per_s": 2.3, "lifetime_ps": 27, "percent_of_heat": 2.9}], "heat_capacity_weighted_anharmonic_linewidth_percent_of_frequency": 1.8, "cubic_forces_at_classical_thermal_displacements_percent_of_harmonic": 26, "four_phonon_percent_of_heat_carrying_phonons_scattering": 12, "tunnelling_percent_of_conductivity": 5}, "ground_state": {"method": "r²SCAN", "program": "dft", "energy_above_hull_meV_per_atom": 4, "magnetic_order": "ferromagnetic"}, "notes_on_the_results": {"notes": ["Its phonons live so long that scattering by electrons, which is left out, may well dominate. So the conductivity may be several times too high, and fall too fast with temperature.", "The conductivity would be 13% higher without four-phonon scattering, and unchanged in the relaxation-time approximation.", "Our own correction for the longest sound waves, which phono3py's mesh samples poorly, gives 12% of the conductivity.", "The grains' walls are taken to scatter every phonon. The conductivity in grains includes 0.17 W/(m K) of tunnelling, which was calculated again with the walls' scattering added to the modes' widths.", "Tunnelling isn't calculated again for the mean values without four-phonon scattering and with one isotope of each element, but is held at 0.17 W/(m K).", "By the fitted force constants, the lowest optical mode at Γ is 92 cm⁻¹, with 71% of its kinetic energy on Se (51% on Se2 and 20% on Se1) and 29% on Cr; and the lowest mode of the waves that double the cell, at L, is 48 cm⁻¹, moving the atoms mostly across the wavevector, with 71% of its kinetic energy on Se (36% on Se2 and 35% on Se1) and 24% on Cr. A mode can be low because its atoms are heavy, so these shares needn't show which atom is held most loosely.", "A separate calculation of its harmonic spectrum, by frozen waves, found no imaginary mode at its own wavevectors."]}, "run_times": {"this_property": ["Drawing of randomly displaced supercells: 1 s on 4 vCPUs (AMD EPYC).", "r²SCAN single point, 64 runs (spin-polarised): from 49 s (39 atoms, 24 k-points) to 7.8 min (65 atoms, 24 k-points) on 16 vCPUs (AMD EPYC), summing to 1.8 h.", "phono3py and FourPhonon, phonon Boltzmann transport with three-phonon scattering and randomly sampled four-phonon processes, after a fit of force constants to given forces (13 atoms, 729 three-phonon q-points): 79 s on 16 vCPUs (Intel Xeon).", "Together these used 30 vCPU-hours."]}}